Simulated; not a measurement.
{"material": "amorphous Ge₂₀Si₂₀Te₆₀", "family": "selector and phase-change alloys", "design": {"base": "Te", "second": "Ge", "second_percent": 20, "third": "Si", "third_percent": 20, "fourth": null, "fourth_percent": 0}, "nominal_atomic_percent": {"Ge": 20.0, "Si": 20.0, "Te": 60.0}, "method": "One cell of this glass, which learned potentials quenched from the melt and DFT then relaxed. One cell's values scatter about the glass's. The melts were cooled under a load, which was chosen to bring six trial glasses near their measured densities. So fast a quench leaves more disorder than a real glass has, and the composition may really crystallise or unmix. VASP then calculated the cells in r²SCAN+rVV10 at one k-point, without spin. A cell counts as relaxed if no force is over 0.15 eV/Å. A learned potential proposes how the ions follow a strain or a field, and directions in which it slides are pinned. That can leave one cell's modulus a fifth too high. The moduli are Voigt's averages, an upper bound. Neighbours are counted within 0.4 Å of the sum of their covalent radii but not across four-membered rings, and their means are over the atoms. The mean bond length averages each kind of bond's median. The formation energy is from the elements' crystals and molecules, whose runs had their own cutoff and k-meshes, with no correction. The electrons' responses are plain r²SCAN's. The spectrum is of independent electrons on a finer mesh, with the empty bands raised by HSE06's shift. Tauc's line is fitted where α is 100,000 to 400,000 per cm. The index is at 1550 nm, from that spectrum alone. The index leaves out the defects' absorption, below the Tauc gap or under 0.25 eV in r²SCAN. A nearly gapless cell's index can be a fifth from the others'.", "check_against_measurements": {"summary": "Against measurements on chalcogenide films and glasses, this method's mean error, and its root-mean-square error in a change, were: density 3% low and 4% (32 cases, and 1 with no value); Young's modulus 14% low and 20% (32 cases); index 7% high and 11% (18 cases); dielectric constant κ 4% high and 24% (8 cases, and 2 with no value); Tauc gap 22% low and 29% (27 cases). Over amorphous materials of all sorts, they were 1% high and 2% for 50 bond lengths, and 1% high and 13% for 53 coordination numbers. Between like materials the Tauc gap did no better than predicting no change. There were too few cases to judge dielectric constant κ. No formation energy or thermal conductivity was compared.", "properties": {"density": {"bar": "met", "least_change_taken_as_resolved": "10%"}, "Young's modulus": {"bar": "missed, with an error in a change of 20%, against a bar of 13% and 44% for predicting no change", "least_change_taken_as_resolved": "22%"}, "refractive index": {"bar": "missed, with an error in a change of 11%, against a bar of 3.5% and 22% for predicting no change", "least_change_taken_as_resolved": "13%"}, "mean bond length": {"bar": "missed, with an error in a change of 2.7% among films, against a bar of 2% and 22% for predicting no change", "least_change_taken_as_resolved": "4%"}, "mean coordination number": {"bar": "missed, with an error in a change of 13% (15% among films), against a bar of 10% and 69% for predicting no change", "least_change_taken_as_resolved": "17%"}}, "failed": {"Tauc gap, between like materials": "an error in a change of 29%, against a bar of 9% and 24% for predicting no change"}}, "atoms_in_the_cell": {"Ge": 20, "Si": 20, "Te": 60}, "density_g_per_cm3": 4.678, "youngs_modulus_gpa": 18.024, "mean_coordination": 2.78, "mean_bond_length_angstrom": 2.605, "formation_energy_ev_per_atom": 0.04, "static_dielectric_constant": 14.294, "refractive_index": 3.492, "tauc_gap_ev": 0.762, "bulk_modulus_gpa": 13.233, "shear_modulus_gpa": 7.079, "electronic_dielectric_constant": 10.167, "hse06_gap_between_levels_at_gamma_ev": 0.906, "failures": [], "structure_from_the_learned_potential": {"cubic_cell_side_angstrom": 15.037, "positions_angstrom": {"Ge": [[10.625, 1.589, 0.762], [3.722, 7.168, 14.818], [2.817, 8.534, 7.147], [12.983, 9.513, 14.049], [14.675, 0.616, 8.606], [9.378, 4.748, 4.685], [5.756, 6.6, 6.072], [14.216, 8.717, 7.759], [10.558, 8.197, 2.565], [1.336, 10.467, 14.472], [8.464, 14.069, 9.993], [12.075, 11.707, 8.453], [9.227, 7.174, 5.453], [8.482, 3.426, 10.317], [5.836, 8.327, 3.031], [0.544, 10.907, 3.625], [1.447, 6.235, 9.785], [14.381, 11.468, 7.535], [0.832, 5.799, 6.304], [9.15, 10.558, 11.185]], "Si": [[4.598, 13.34, 4.912], [10.38, 3.449, 7.499], [7.772, 13.683, 2.994], [5.59, 11.012, 10.726], [3.623, 0.466, 14.01], [0.019, 6.847, 13.991], [11.553, 0.684, 10.158], [2.466, 13.137, 1.665], [4.768, 1.854, 11.308], [4.749, 13.457, 8.9], [4.565, 0.382, 3.81], [13.384, 3.804, 0.592], [10.505, 8.988, 7.617], [6.319, 7.697, 12.293], [10.967, 1.21, 7.97], [2.613, 0.218, 2.589], [1.922, 2.205, 5.624], [5.92, 5.337, 12.569], [10.266, 12.355, 1.496], [10.537, 5.263, 0.945]], "Te": [[3.124, 13.357, 6.961], [12.699, 5.662, 2.191], [1.174, 8.92, 9.543], [8.395, 7.634, 7.923], [6.981, 12.682, 5.18], [2.395, 1.83, 0.724], [0.491, 4.428, 14.447], [8.746, 7.899, 11.616], [10.049, 11.352, 6.885], [6.622, 11.784, 8.532], [9.079, 3.569, 2.159], [11.791, 10.558, 2.341], [13.988, 12.378, 5.126], [3.558, 12.497, 10.887], [11.968, 9.318, 9.689], [11.765, 7.797, 5.806], [0.091, 12.422, 1.319], [11.749, 3.939, 5.443], [0.877, 0.256, 4.384], [4.913, 8.587, 10.387], [13.72, 1.731, 10.783], [6.503, 0.702, 2.253], [1.726, 2.147, 8.151], [11.347, 13.197, 10.535], [0.632, 4.026, 4.45], [2.423, 1.095, 11.857], [11.379, 3.838, 14.035], [5.939, 1.374, 13.501], [12.995, 7.184, 12.676], [2.09, 7.691, 12.821], [3.463, 11.555, 3.397], [10.23, 14.315, 3.152], [8.41, 9.12, 3.913], [11.126, 13.106, 14.277], [8.171, 4.316, 12.861], [9.6, 1.195, 11.618], [14.208, 5.672, 8.265], [0.824, 8.21, 5.295], [2.5, 7.486, 2.035], [8.012, 3.51, 6.539], [3.225, 5.799, 7.434], [10.754, 4.735, 9.612], [9.073, 14.761, 7.411], [5.848, 0.728, 9.257], [4.793, 4.296, 10.538], [5.641, 8.903, 14.434], [13.037, 0.736, 6.599], [5.742, 5.707, 3.58], [3.81, 13.03, 14.581], [9.383, 7.342, 0.288], [5.102, 9.156, 5.565], [0.352, 13.242, 9.273], [14.535, 11.1, 12.645], [4.44, 2.35, 5.358], [10.413, 10.465, 13.651], [4.697, 4.776, 14.69], [13.189, 1.53, 1.591], [7.798, 11.822, 1.293], [15.004, 8.508, 0.952], [7.081, 11.644, 12.602]]}}, "structure_relaxed_by_dft": {"cubic_cell_side_angstrom": 15.085, "positions_angstrom": {"Ge": [[10.728, 1.619, 0.827], [3.804, 7.31, 14.914], [2.829, 8.711, 7.282], [13.064, 9.517, 14.0], [14.776, 0.677, 8.695], [9.442, 4.666, 4.654], [5.858, 6.685, 6.449], [14.187, 8.735, 7.7], [10.484, 8.239, 2.466], [1.312, 10.524, 14.593], [8.641, 13.949, 10.124], [12.128, 11.714, 8.411], [9.293, 7.146, 5.19], [8.481, 3.279, 10.346], [5.761, 8.243, 3.101], [0.455, 10.941, 3.631], [1.162, 6.3, 9.87], [14.459, 11.499, 7.454], [0.838, 5.926, 6.35], [9.202, 10.532, 11.104]], "Si": [[4.617, 13.387, 4.927], [10.457, 3.387, 7.507], [7.795, 13.755, 3.038], [5.596, 10.981, 10.697], [3.641, 0.401, 14.075], [0.075, 6.889, 14.05], [11.667, 0.662, 10.218], [2.499, 13.187, 1.74], [4.815, 1.829, 11.365], [4.76, 13.479, 8.922], [4.564, 0.39, 3.853], [13.404, 3.936, 0.683], [10.515, 9.01, 7.421], [6.367, 7.704, 12.276], [11.063, 1.192, 8.031], [2.619, 0.238, 2.631], [1.946, 2.289, 5.641], [5.948, 5.343, 12.65], [10.307, 12.418, 1.44], [10.44, 5.292, 0.925]], "Te": [[3.133, 13.399, 6.974], [12.589, 5.858, 2.175], [0.958, 8.978, 9.611], [8.51, 7.447, 7.719], [7.019, 12.797, 5.241], [2.349, 1.767, 0.688], [0.555, 4.517, 14.726], [8.793, 7.87, 11.558], [10.058, 11.424, 6.828], [6.624, 11.805, 8.528], [9.057, 3.548, 2.218], [11.814, 10.596, 2.195], [13.956, 12.462, 5.065], [3.503, 12.378, 10.816], [11.94, 9.236, 9.539], [11.821, 7.925, 5.555], [0.114, 12.492, 1.344], [11.836, 3.95, 5.455], [0.887, 0.325, 4.434], [4.961, 8.547, 10.333], [13.818, 1.714, 10.918], [6.486, 0.677, 2.27], [1.778, 2.2, 8.171], [11.486, 13.207, 10.548], [0.768, 4.181, 4.454], [2.494, 0.974, 11.881], [11.448, 3.839, 14.127], [5.947, 1.355, 13.592], [13.132, 7.168, 12.645], [2.158, 7.722, 12.886], [3.478, 11.57, 3.448], [10.257, 14.362, 3.138], [8.371, 9.216, 3.841], [11.017, 13.12, 14.199], [8.158, 4.195, 12.88], [9.661, 1.099, 11.672], [14.082, 5.789, 8.173], [0.899, 8.323, 5.314], [2.579, 7.762, 2.054], [8.089, 3.443, 6.505], [3.115, 5.936, 7.659], [10.737, 4.641, 9.665], [9.138, 14.796, 7.551], [5.93, 0.663, 9.364], [4.823, 4.281, 10.622], [5.701, 9.035, 14.352], [13.163, 0.85, 6.674], [6.079, 5.72, 3.973], [3.86, 13.038, 14.715], [8.997, 7.229, 0.444], [5.158, 9.158, 5.655], [0.333, 13.294, 9.238], [14.587, 11.203, 12.736], [4.466, 2.364, 5.391], [10.434, 10.456, 13.612], [4.77, 4.889, 14.831], [13.248, 1.667, 1.741], [7.843, 11.824, 1.406], [14.926, 8.595, 0.916], [7.137, 11.633, 12.53]]}}, "run_times": ["melt and quench on a learned NEP in LAMMPS, and an anneal on PET-MAD-S 1.6, 6 runs (100 atoms): 660 to 720 s each on 4 vCPUs (Intel Xeon).", "r²SCAN+rVV10 relaxation in VASP, 6 runs (100 atoms): 423 to 1,564 s each on 16 vCPUs (AMD EPYC, Intel Xeon).", "r²SCAN response to a field in VASP, with no result: 110 s on 16 vCPUs (Intel Xeon).", "r²SCAN+rVV10 elastic constants in VASP, 6 runs (100 atoms): 769 to 1,277 s each on 16 vCPUs (AMD EPYC, Intel Xeon).", "HSE06 levels in VASP, 4 runs (100 atoms): 192 to 227 s each on 16 vCPUs (AMD EPYC, Intel Xeon).", "r²SCAN optical spectrum in VASP, 4 runs (100 atoms): 633 to 766 s each on 16 vCPUs (AMD EPYC, Intel Xeon).", "r²SCAN response to a field in VASP, 3 runs (100 atoms): 1,557 to 3,286 s each on 16 vCPUs (AMD EPYC, Intel Xeon).", "r²SCAN+rVV10 force constants in VASP, 3 runs (100 atoms): 621 to 805 s each on 16 vCPUs (AMD EPYC, Intel Xeon)."]}